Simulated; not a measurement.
{"material": "amorphous SiO₂/largely crystalline HfO₂ with an oxide layer of 50% Ca and 50% Zr", "family": "dipole layers between amorphous silica and largely crystalline hafnia", "design": {"dopant": "Zr", "codopant": "Ca", "share": 50}, "added_cations_1e14_per_cm2": {"Ca": 3.63, "Zr": 3.63}, "method": "Learned potentials made this structure. NEP89 quenched the two films, and PET-MAD relaxed them, and then, with every mass set to 25 u, melted the middle of the stack at 5000 K, held it at 3200 K for 4.5 ps, cooled it to 1400 K in 9 ps and then to 100 K, and relaxed it. r²SCAN at 500 eV (PAW, Γ point, dipole correction) then relaxed it for up to 12 steps, towards 0.12 eV/Å. Atoms tagged 0 stayed where the potentials put them, and those tagged 2 moved as one body. The undoped stacks' and crystalline oxides' values were calculated beforehand in the DFT code, with the same PAW files. A threshold shift is the vacuum step of a blank, which is the same stack with a layer of HfO₂, less this stack's.", "check_against_measurements": "This method missed its check: for six elements, differences between mean shifts were 0.32 V off, where 0.25 was allowed and predicting no change gives 0.44. That supports a large change's direction, and not its size. The other quantities are unchecked. No measured shift was compared for Ca. No measured shift was compared for Zr.", "limits": "There is no silicon channel, gate metal or fixed charge, and the layer was put at the interface by hand. The potentials have no explicit long-range electrostatics. PET-MAD's energies favour large dipoles more than r²SCAN's do, so it probably exaggerates differences between layers. The slab's free faces can set its gap. The melt's height is fixed by an assumed volume for each oxide, which the added thickness mostly repeats.", "note": "This is one small glass. Its step scatters from glass to glass by 0.6 to 1.2 V, depending on the layer, so only the mean of many is a prediction. A state's shares are as the DFT code divides it among the atoms, and another division would give other shares.", "zero_of_the_shifts": "The blank only adds HfO₂ to HfO₂, which should shift nothing, yet its vacuum step lies 0.26 ± 0.05 V from that of the stack with no layer, for an unknown cause. So the zero of these shifts is unsure by about that much, and those from the blank were mostly more negative than the measured ones.", "threshold_shift_of_all_cells_V": {"mean": -0.482, "standard_error": 0.075, "cells": 127, "mean_from_the_stack_with_no_layer": -0.213}, "r2SCAN": {"vacuum_step_hafnia_less_silica_eV": -1.393, "slab_gap_eV": 4.114, "highest_filled_state_shares": {"Si": 0.03, "O": 0.94, "Hf": 0.0, "Zr": 0.0, "Ca": 0.03}, "lowest_empty_state_shares": {"Si": 0.0, "O": 0.38, "Hf": 0.51, "Zr": 0.1, "Ca": 0.0}, "threshold_shift_V": -0.629, "largest_force_left_eV_per_angstrom": 0.099, "dopants": {"Ca": {"effective_coordination_number": 5.26, "oxygen_bond_angstrom": 2.372, "share_of_its_oxygens_on_Si": 0.57, "share_of_its_oxygens_on_Hf": 0.57}, "Zr": {"effective_coordination_number": 5.21, "oxygen_bond_angstrom": 2.08, "share_of_its_oxygens_on_Si": 0.29, "share_of_its_oxygens_on_Hf": 0.76}}, "Si_O_Si_bridges": 42, "oxygens_on_one_Si": 12, "O_O_bonds": 0}, "structure_from_the_learned_potentials": {"cell_angstrom": [10.5, 10.5, 29.0], "elements": "Si O Si O Si O Si Si O O O Si O Si O O O Si O O O O Si O Si O O O O Si O O O O O O Si Si Si Si Si O O O O O Si O O O O O O O O O Si O O O Si Si O O O Si O Si O O Si Si O O Hf Hf O O Hf O Hf O O O O Hf Hf O Hf O Hf O O Hf O O O O O Hf O Hf O O O O Hf O O O O Hf O O Hf O O Hf Hf O O Hf O Hf Hf O Hf O O O Hf O O O Hf O O O O O O Hf Hf O O Zr Ca Ca O Ca Zr O O Zr O Ca O O O O O Zr O O", "tags": "01010000111111011111110110011001001011101000011110000010000101001101001012122112212112211222111221112121111122121111221112221212122122122212122211111111111111111111", "positions_angstrom": [[3.743, 9.258, 7.342], [4.8, 10.283, 12.83], [0.996, 9.025, 6.5], [0.82, 2.497, 14.505], [5.669, 6.847, 7.508], [3.729, 0.395, 7.555], [1.188, 6.043, 6.181], [9.689, 3.949, 5.95], [9.052, 9.31, 12.627], [2.245, 7.397, 13.209], [7.389, 3.58, 12.71], [8.689, 1.468, 9.391], [1.49, 7.716, 10.555], [0.619, 4.099, 11.316], [6.398, 7.084, 8.933], [7.936, 7.173, 13.543], [3.235, 1.596, 10.387], [5.973, 10.204, 16.412], [0.44, 4.504, 9.796], [5.279, 2.232, 13.811], [5.627, 1.797, 11.145], [0.994, 2.523, 11.266], [3.985, 4.706, 6.302], [4.3, 4.033, 10.919], [0.742, 1.095, 13.736], [5.349, 4.508, 5.377], [6.988, 3.467, 7.21], [8.573, 2.888, 10.189], [9.749, 1.193, 13.057], [10.188, 5.199, 8.615], [9.614, 4.097, 7.577], [8.892, 0.396, 10.595], [8.946, 6.193, 8.9], [3.477, 3.138, 6.541], [9.681, 4.33, 12.024], [4.702, 2.614, 8.622], [5.644, 1.104, 12.634], [8.79, 7.761, 12.322], [4.502, 2.618, 10.253], [4.295, 1.884, 7.238], [8.207, 3.933, 11.403], [2.595, 9.152, 6.193], [4.532, 5.652, 7.553], [8.241, 4.316, 5.244], [0.747, 9.041, 8.111], [1.59, 5.268, 11.931], [1.315, 6.897, 11.966], [8.084, 7.641, 10.883], [10.26, 7.057, 12.474], [8.18, 1.117, 6.206], [0.695, 7.567, 5.834], [9.844, 1.242, 8.215], [0.072, 10.287, 6.012], [0.232, 5.026, 5.363], [1.461, 10.309, 10.267], [2.716, 5.594, 5.777], [6.854, 4.629, 6.059], [5.634, 1.477, 6.426], [7.288, 1.22, 8.617], [2.834, 7.718, 16.17], [9.772, 1.103, 6.564], [8.682, 0.297, 12.19], [5.046, 8.304, 7.005], [3.22, 8.6, 8.735], [7.361, 5.164, 10.689], [7.645, 6.506, 9.807], [6.85, 6.189, 6.569], [1.736, 8.916, 9.427], [0.929, 5.877, 7.792], [10.278, 2.436, 5.766], [1.9, 1.16, 11.072], [7.044, 1.832, 7.121], [3.956, 4.516, 14.812], [3.017, 3.027, 21.743], [3.421, 1.29, 18.209], [1.768, 6.519, 23.329], [5.871, 4.774, 23.753], [10.162, 4.755, 20.227], [0.905, 9.989, 19.598], [0.622, 4.77, 23.756], [1.769, 3.022, 23.329], [7.52, 6.496, 16.075], [8.266, 3.021, 21.744], [9.526, 8.373, 16.408], [10.023, 1.334, 20.098], [9.68, 8.27, 22.225], [7.018, 3.022, 23.33], [4.831, 6.527, 18.195], [0.925, 3.168, 19.826], [0.624, 8.27, 23.75], [4.431, 8.274, 22.225], [5.545, 10.023, 21.94], [1.316, 5.332, 15.465], [3.016, 6.302, 14.82], [9.263, 1.171, 16.432], [0.624, 1.272, 23.752], [8.265, 6.525, 21.743], [4.689, 1.336, 20.082], [0.042, 2.887, 18.046], [10.469, 10.106, 16.477], [3.064, 4.775, 23.702], [6.09, 6.63, 19.71], [0.294, 6.518, 21.94], [4.723, 0.744, 16.106], [2.037, 8.184, 19.285], [10.096, 8.173, 20.1], [6.026, 10.048, 19.648], [4.856, 8.269, 20.153], [0.296, 3.022, 21.939], [3.015, 10.021, 21.742], [9.678, 9.962, 18.443], [9.681, 4.77, 22.226], [2.063, 4.719, 19.331], [5.377, 8.67, 16.592], [8.734, 1.451, 18.488], [0.957, 10.326, 14.721], [8.315, 1.275, 23.701], [1.767, 10.02, 23.327], [8.97, 7.817, 18.371], [2.022, 1.353, 19.638], [4.314, 10.01, 18.438], [9.681, 1.272, 22.226], [5.873, 1.272, 23.755], [7.017, 6.523, 23.328], [6.018, 2.881, 19.664], [3.066, 8.272, 23.7], [0.959, 6.344, 19.742], [3.065, 1.274, 23.695], [6.541, 3.627, 15.905], [8.312, 4.773, 23.698], [4.431, 4.773, 22.226], [5.473, 4.742, 20.183], [8.316, 8.272, 23.702], [8.265, 10.024, 21.744], [7.765, 4.729, 17.046], [5.545, 3.022, 21.941], [3.016, 6.522, 21.743], [5.874, 8.275, 23.752], [7.671, 3.213, 18.443], [0.292, 10.021, 21.94], [7.287, 0.809, 12.793], [4.433, 1.272, 22.224], [7.019, 10.022, 23.33], [5.544, 6.524, 21.938], [4.852, 7.091, 14.214], [0.847, 3.531, 16.218], [8.086, 2.425, 14.546], [9.759, 6.448, 15.107], [6.924, 9.848, 15.139], [5.305, 4.447, 12.777], [6.525, 7.804, 14.968], [4.885, 2.751, 17.97], [9.317, 4.258, 15.916], [3.696, 8.098, 17.982], [6.841, 0.197, 17.71], [3.224, 9.512, 14.031], [1.927, 0.712, 12.661], [7.252, 8.461, 19.342], [7.751, 6.072, 18.645], [2.655, 2.567, 16.685], [1.637, 10.328, 17.652], [4.679, 2.875, 15.75], [10.424, 6.457, 18.094], [7.243, 1.185, 19.925]]}, "structure_after_r2SCAN": {"cell_angstrom": [10.5, 10.5, 29.0], "elements": "Si O Si O Si O Si Si O O O Si O Si O O O Si O O O O Si O Si O O O O Si O O O O O O Si Si Si Si Si O O O O O Si O O O O O O O O O Si O O O Si Si O O O Si O Si O O Si Si O O Hf Hf O O Hf O Hf O O O O Hf Hf O Hf O Hf O O Hf O O O O O Hf O Hf O O O O Hf O O O O Hf O O Hf O O Hf Hf O O Hf O Hf Hf O Hf O O O Hf O O O Hf O O O O O O Hf Hf O O Zr Ca Ca O Ca Zr O O Zr O Ca O O O O O Zr O O", "tags": "01010000111111011111110110011001001011101000011110000010000101001101001012122112212112211222111221112121111122121111221112221212122122122212122211111111111111111111", "positions_angstrom": [[3.743, 9.258, 7.342], [4.712, 10.006, 12.508], [0.996, 9.025, 6.5], [0.679, 2.239, 14.512], [5.669, 6.847, 7.508], [3.729, 0.395, 7.555], [1.188, 6.043, 6.181], [9.689, 3.949, 5.95], [9.079, 9.124, 12.629], [2.257, 7.321, 13.017], [7.39, 3.412, 12.656], [8.694, 1.38, 9.384], [1.462, 7.563, 10.413], [0.634, 3.994, 11.308], [6.398, 7.084, 8.933], [7.922, 6.847, 13.389], [3.251, 1.413, 10.288], [5.657, 9.634, 16.035], [0.409, 4.559, 9.844], [5.286, 1.84, 13.68], [5.644, 1.633, 11.031], [1.032, 2.444, 11.128], [3.985, 4.706, 6.302], [4.222, 3.842, 10.979], [0.682, 0.921, 13.643], [5.349, 4.508, 5.377], [6.988, 3.467, 7.21], [8.643, 2.77, 10.218], [9.742, 1.032, 12.858], [10.188, 5.199, 8.615], [9.614, 4.097, 7.577], [8.875, 0.191, 10.476], [8.946, 6.193, 8.9], [3.477, 3.138, 6.541], [9.716, 4.178, 12.075], [4.702, 2.614, 8.622], [5.617, 0.791, 12.437], [8.779, 7.595, 12.261], [4.484, 2.482, 10.235], [4.295, 1.884, 7.238], [8.244, 3.83, 11.398], [2.595, 9.152, 6.193], [4.532, 5.652, 7.553], [8.241, 4.316, 5.244], [0.747, 9.041, 8.111], [1.635, 5.14, 11.962], [1.31, 6.782, 11.832], [8.023, 7.618, 10.848], [10.245, 6.875, 12.3], [8.18, 1.117, 6.206], [0.695, 7.567, 5.834], [9.844, 1.242, 8.215], [0.072, 10.287, 6.012], [0.232, 5.026, 5.363], [1.428, 10.18, 10.325], [2.716, 5.594, 5.777], [6.854, 4.629, 6.059], [5.634, 1.477, 6.426], [7.288, 1.22, 8.617], [2.696, 7.205, 15.796], [9.772, 1.103, 6.564], [8.686, 0.068, 12.068], [5.046, 8.304, 7.005], [3.22, 8.6, 8.735], [7.441, 5.082, 10.666], [7.635, 6.457, 9.795], [6.85, 6.189, 6.569], [1.729, 8.849, 9.41], [0.929, 5.877, 7.792], [10.278, 2.436, 5.766], [1.923, 1.065, 11.034], [7.044, 1.832, 7.121], [3.693, 3.987, 14.625], [2.652, 2.348, 21.326], [3.153, 0.666, 17.857], [1.403, 5.84, 22.913], [5.507, 4.094, 23.337], [9.856, 4.071, 19.817], [0.616, 9.305, 19.171], [0.257, 4.09, 23.339], [1.404, 2.342, 22.913], [7.476, 6.117, 16.041], [7.902, 2.341, 21.327], [9.39, 7.847, 15.932], [9.698, 0.676, 19.706], [9.315, 7.59, 21.809], [6.654, 2.342, 22.913], [4.572, 5.865, 17.801], [0.534, 2.413, 19.405], [0.259, 7.59, 23.333], [4.066, 7.594, 21.808], [5.181, 9.344, 21.523], [1.169, 4.982, 15.177], [2.842, 5.844, 14.426], [8.834, 0.509, 16.029], [0.259, 0.592, 23.336], [7.901, 5.845, 21.326], [4.379, 0.7, 19.699], [-0.333, 2.106, 17.653], [10.21, 9.595, 16.07], [2.7, 4.096, 23.285], [5.771, 5.964, 19.357], [-0.071, 5.838, 21.523], [4.369, 0.132, 15.726], [1.688, 7.459, 18.837], [9.726, 7.428, 19.62], [5.718, 9.406, 19.271], [4.536, 7.609, 19.757], [-0.068, 2.342, 21.523], [2.65, 9.341, 21.325], [9.395, 9.323, 18.032], [9.316, 4.09, 21.81], [1.474, 3.98, 18.406], [5.146, 8.079, 16.275], [8.393, 0.785, 18.064], [0.848, 10.034, 14.466], [7.951, 0.596, 23.284], [1.402, 9.34, 22.91], [8.574, 7.228, 17.82], [1.716, 0.69, 19.276], [4.013, 9.374, 18.077], [9.316, 0.593, 21.809], [5.508, 0.592, 23.338], [6.652, 5.843, 22.912], [5.769, 2.23, 19.335], [2.701, 7.592, 23.283], [0.495, 5.672, 19.199], [2.7, 0.594, 23.278], [6.326, 3.316, 15.704], [7.948, 4.093, 23.281], [4.066, 4.093, 21.81], [5.11, 4.079, 19.79], [7.951, 7.593, 23.285], [7.9, 9.344, 21.328], [7.667, 4.196, 16.867], [5.18, 2.343, 21.524], [2.651, 5.843, 21.326], [5.509, 7.595, 23.336], [7.424, 2.594, 18.136], [-0.073, 9.341, 21.523], [7.258, 0.52, 12.632], [4.068, 0.592, 21.807], [6.654, 9.343, 22.914], [5.18, 5.844, 21.522], [4.856, 6.306, 13.923], [0.796, 3.281, 16.236], [7.982, 2.082, 14.388], [9.613, 5.859, 14.786], [6.589, 9.272, 14.752], [5.297, 4.166, 12.818], [6.386, 7.224, 14.756], [4.704, 2.079, 17.637], [9.187, 3.748, 15.699], [3.449, 7.459, 17.632], [6.513, -0.356, 17.327], [3.153, 9.376, 13.858], [1.976, 0.717, 12.638], [6.898, 7.845, 18.831], [7.489, 5.425, 18.484], [2.474, 2.038, 16.454], [1.368, 9.702, 17.301], [4.487, 2.412, 15.525], [9.951, 5.742, 17.559], [6.944, 0.511, 19.567]]}, "run_times": ["melt and quench of 2 cells with the learned potential PET-MAD, 64 runs (164 atoms): 1,963 to 5,732 s each on 4 vCPUs (AMD EPYC, Intel Xeon).", "r²SCAN relaxation, 127 runs (164 atoms): 104 to 916 s each on 16 vCPUs (AMD EPYC, Intel Xeon).", "HSE06 single point, 4 runs (164 atoms): 477 to 692 s each on 16 vCPUs (AMD EPYC, Intel Xeon)."]}